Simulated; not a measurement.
{"formula": "AgAuAl2Te4", "space_group": "I-4", "property": "Bader charges", "method": {"name": "r²SCAN+rVV10, with Bader's analysis of the density", "program": "our DFT code", "known_error": "In our tests on over 100 crystals, our DFT code's and VASP's mean charges of an element differed by 0.01 e in the median, and by about 0.3 e at most, in perchlorates, where our DFT code's match a calculation with all the electrons."}, "notes": ["A Bader charge is not an oxidation state: in a salt it's usually smaller, and in an alloy it also counts how the atoms share the space.", "Our own script averages the atoms' charges, and gives any maximum of the density on a bond between two like atoms of a non-metal or metalloid to those atoms.", "The values leave out spin–orbit coupling.", "The remaining notes are on the crystal's structure and ground state.", "r²SCAN+rVV10 puts Cu's and Ag's filled d levels too high, so such a compound's gap is typically 0.6 to 1.1 eV too narrow, and can close.", "With spin–orbit coupling a gap in r²SCAN+rVV10 is usually too narrow, so it needn't be nearer the real one than the gap without."], "values": {"mean_charges_e": {"Ag": 0.15, "Au": -0.22, "Al": 1.98, "Te": -0.97}, "mean_basin_volumes_Å3": {"Ag": 24.6, "Au": 29.1, "Al": 8.6, "Te": 42.0}}, "structure": {"cell": {"a": 6.285, "c": 12.105}, "sites": [["Ag", "2a", 0, 0, 0], ["Au", "2c", 0, 0.5, 0.25], ["Al", "2b", 0, 0, 0.5], ["Al", "2d", 0, 0.5, 0.75], ["Te", "8g", 0.2333, 0.2481, 0.6259]], "relaxed_in": "r²SCAN+rVV10", "starting_structure": "a calculated one from the Open Quantum Materials Database"}, "ground_state": {"method": "r²SCAN+rVV10", "program": "our DFT code", "energy_above_hull_meV_per_atom": 26, "magnetic_order": "none"}, "run_times": {"this_property": ["Our DFT code, r²SCAN+rVV10 single point with Bader charges (8 atoms, 144 k-points): 30 s on 4 vCPUs (AMD EPYC)."]}}